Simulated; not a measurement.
{"formula": "Li3Y2PuSe6", "space_group": "C2/m", "property": "relaxed structure and formation energy", "method": {"name": "r²SCAN", "program": "dft", "known_error": "On compounds of Pa to Cm in our tests, with or without rVV10, it missed over 50 measured formation enthalpies by 0.07 to 0.08 eV per atom and 147 volumes by 2.2% on average."}, "notes": ["A learned potential took the relaxation's first steps, and DFT finished it. No distortion of lower symmetry was looked for, except any that an order of spins or orbitals brings, so the crystal may be unstable against one.", "The values with spin–orbit coupling rest on a further run, with no atom moved and the spins started along c. All the others leave it out. With Pa to Cm we haven't tested the coupling's effect on the formation energy against measurement, and it can differ much between functionals and between programs.", "The hull is built from a list of measured and predicted phases of these elements, in the same method. Most of those were relaxed by a learned potential and then loosely by DFT, which in a few left the potential's cell as it was.", "In our tests the cohesive energies of 22 transition metals missed by 0.4 eV per atom on average, and a compound carries its elements' errors in proportion.", "In our tests the cohesive energies of Th to Cm missed by up to 1 eV per atom.", "The density takes Pu's mass number as 244.", "A label such as Li1 counts that element's sites, in the structure's order.", "Our list of phases has no other structure of this formula, so none was compared.", "A partly filled 5f shell has several states in r²SCAN, and a calculation can end in one that is up to 0.1 eV per atom above the lowest, with another gap and another ranking of the magnetic orders.", "The moments on plutonium are the spins alone, without the orbital moment, which opposes the spin and is usually as large or larger. The real moments on plutonium, and their order, may be quite different, or they may vanish. With five 5f electrons plutonium's real moment is about 1 μB at most, and with six it is zero, so a larger spin here doesn't mean a larger real moment.", "Plutonium has no stable isotope, so this crystal is radioactive.", "With spin–orbit coupling a gap in r²SCAN is usually too narrow, so it needn't be nearer the real one than the gap without.", "r²SCAN can choose the wrong magnetic order, or give one to a crystal that really has none."], "caution": "Some of these results are doubtful; see the notes after them.", "structure": {"cell": {"a": 7.098, "b": 12.325, "c": 6.903, "beta": 110.11}, "sites": [["Li", "2a", 0, 0, 0], ["Li", "4g", 0, 0.3324, 0], ["Y", "4h", 0, 0.1666, 0.5], ["Pu", "2d", 0, 0.5, 0.5], ["Se", "4i", 0.2457, 0, 0.7533], ["Se", "8j", 0.2464, 0.1696, 0.2475]], "relaxed_in": "r²SCAN", "before_relaxation": {"source": "a calculated one from the Alexandria database", "space_group": "C2/m", "cell": {"a": 7.101, "b": 12.294, "c": 6.898, "beta": 110.06}, "sites": [["Li", "2a", 0, 0, 0], ["Li", "4g", 0, 0.3327, 0], ["Y", "4h", 0, 0.1666, 0.5], ["Pu", "2d", 0, 0.5, 0.5], ["Se", "4i", 0.2481, 0, 0.7547], ["Se", "8j", 0.2469, 0.1683, 0.2455]]}}, "values": {"formation_energy_eV_per_atom": -1.893, "energy_above_hull_meV_per_atom": 0, "cohesive_energy_eV_per_atom": 4.51, "band_gap_eV": 0.98, "gap_is_direct": false, "least_direct_gap_eV": 0.99, "density_g_per_cm3": 5.37, "volume_Å3_per_atom": 23.63, "magnetic_order": "antiferromagnetic", "kind_of_order_is_decided_in_this_method": true, "net_moment_μB_per_formula_unit": 0.0, "formation_energy_with_spin_orbit_eV_per_atom": -1.885, "band_gap_with_spin_orbit_eV": 0.81, "dimensions_of_bonding": 3, "is_polar": false, "nearest_neighbours_Å": {"Li–Se": 2.82, "Y–Se": 2.86, "Pu–Se": 2.91}, "neighbours": {"Li1": "6 Se (2 at 2.83 and 4 at 2.88 Å) [LiSe₆ octahedron, angles 87 to 93°]", "Li2": "6 Se (2 at 2.82 and 4 at 2.88 Å) [LiSe₆ octahedron]", "Y": "6 Se (4 at 2.86 and 2 at 2.87 Å) [YSe₆ octahedron]", "Pu": "6 Se at 2.91 Å [PuSe₆ octahedron]", "Se1": "3 Li (1 at 2.83 and 2 at 2.88 Å), 2 Y at 2.87 Å and 1 Pu at 2.91 Å", "Se2": "3 Li (1 at 2.82 and 2 at 2.88 Å), 2 Y at 2.86 Å and 1 Pu at 2.91 Å"}, "lowest_mixture_of_other_formulas": [{"formula": "LiYSe2", "space_group": "R-3m", "share_of_atoms": 0.667, "formation_energy_eV_per_atom": -1.961, "structure_is_from": "the Materials Project"}, {"formula": "Pu2Se3", "space_group": "Pnma", "share_of_atoms": 0.208, "formation_energy_eV_per_atom": -1.955, "structure_is_from": "the Materials Project"}, {"formula": "Li2Se", "space_group": "Fm-3m", "share_of_atoms": 0.125, "formation_energy_eV_per_atom": -1.429, "structure_is_from": "the Materials Project"}], "energy_above_that_mixture_meV_per_atom": 0}, "notes_on_the_results": {"notes": ["Through its 6 Se, each Li shares edges with 6 Li, 4 Y and 2 Pu, and corners with 4 Y and 2 Pu. Through its 6 Se, Y shares edges with 6 Li, 3 Y and 3 Pu, and corners with 6 Li. Through its 6 Se, Pu shares edges with 6 Li and 6 Y, and corners with 6 Li.", "The formation energy is relative to bcc Li, hcp Y (ferromagnetic in r²SCAN, unlike the real metal; the moments lower that metal by about 40 meV per Y atom), distorted δ-Pu (not its usual form, antiferromagnetic in r²SCAN, unlike the real metal) and trigonal Se.", "Its gap is called direct or indirect in the zone of the magnetic cell, which is twice as large as the crystal's primitive cell and folds its bands. r²SCAN puts the filled 5f levels of plutonium too high and the empty ones too low, so the real gap may be much wider than r²SCAN's.", "Its band edges weren't searched for again with spin–orbit coupling, so its gap with that may be too wide."]}, "run_times": {"relaxation_and_ground_state": ["The learned potential PET-OMat, first guess at the structure, which DFT may not use (12 atoms): 7 s on 4 vCPUs (AMD EPYC).", "r²SCAN single point, 4 runs (12 atoms, spin-polarised): from 2.5 min (80 k-points, light settings) to 2.9 min (36 k-points) on 4 vCPUs (Intel Xeon), summing to 11 min.", "r²SCAN single point, 9 runs (spin-polarised): from 32 s (24 atoms, 40 k-points, light settings) to 9.0 min (24 atoms, 80 k-points) on 16 vCPUs (Intel Xeon), summing to 17 min.", "r²SCAN relaxation, 2 runs (12 atoms, spin-polarised): 2.5 min (80 k-points, 6 steps) and 2.6 min (135 k-points, 5 steps) on 16 vCPUs (Intel Xeon).", "r²SCAN relaxation (24 atoms, 32 k-points, spin-polarised, 4 steps): 21 min on 32 vCPUs (Intel Xeon).", "r²SCAN relaxation, with its SCF unconverged (24 atoms, 32 k-points, spin-polarised): 2.1 min on 16 vCPUs (Intel Xeon).", "r²SCAN single point with band energies, 3 runs (24 atoms, spin-polarised): from 2.2 min (24 k-points, bands at 13 k-points) to 8.3 min (80 k-points, bands at 144 k-points) on 16 vCPUs, summing to 17 min.", "r²SCAN+SOC single point with band energies (24 atoms, 24 k-points, bands at 13 k-points): 56 min on 16 vCPUs (Intel Xeon).", "Together these used 37 vCPU-hours."]}}